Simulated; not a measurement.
{"formula": "MgSO4", "space_group": "Pmn2_1", "property": "effective masses", "method": {"name": "r²SCAN without spin–orbit coupling or phonons, as the bare bands' conductivity masses, averaged over each edge's carriers at 300 K", "program": "The DFT code and BoltzTraP2 26.3.1", "known_error": "We have no test on bands as narrow as its holes', whose masses depend strongly on the functional, and whose real carriers often hop as small polarons, while in our tests the electrons' masses of 12 semiconductors were 8% off HSE06's."}, "notes": ["A carrier's mass is the harmonic mean over directions.", "The distance to the next band is the least at one k-point, among the states within 0.1 eV of the edge.", "Coordinates of k are in the reciprocal axes of the conventional cell.", "The remaining notes are on the crystal's structure and ground state.", "The gap in r²SCAN is typically 20 to 30% too narrow, by our tests."], "structure": {"cell": {"a": 5.907, "b": 4.701, "c": 4.624}, "sites": [["Mg", "2a", 0, 0.0736, 0], ["S", "2a", 0, 0.6669, 0.4279], ["O", "2a", 0, 0.3723, 0.3324], ["O", "2a", 0, 0.6952, 0.7425], ["O", "4b", 0.1992, 0.8221, 0.3021]], "relaxed_in": "r²SCAN", "starting_structure": "a calculated one from the Open Quantum Materials Database"}, "values": {"electron_mass_mₑ": 0.5, "electron_masses_by_direction_mₑ": {"along c": 0.49, "along b": 0.5, "along a": 0.51}, "electron_density_of_states_mass_mₑ": 0.5, "effective_density_of_conduction_states_at_300_K_per_cm3": 8.8e+18, "conduction_bottom_at": "Γ", "distance_to_the_next_conduction_band_eV": 1.9, "hole_mass_mₑ": 3.7, "hole_masses_by_direction_mₑ": {"along a": 2.9, "along b": 2.9, "along c": 8.5}, "hole_density_of_states_mass_mₑ": 3.7, "effective_density_of_valence_states_at_300_K_per_cm3": 1.8e+20, "valence_top_at": "zone-boundary point k = (0, 0.5, 0)", "distance_to_the_next_valence_band_eV": 0.21}, "ground_state": {"method": "r²SCAN", "program": "dft", "energy_above_hull_meV_per_atom": 27, "magnetic_order": "none"}, "notes_on_the_results": {"notes": ["The remaining notes are on the crystal's structure and ground state.", "The crystal lies 27 meV per atom above another structure of this formula, a measured one (COD 2300128) in space group Cmcm."]}, "run_times": {"this_property": ["r²SCAN single point with band energies, 3 runs (12 atoms, 72 k-points): from 15 s (bands at 80 k-points) to 24 s (bands at 125 k-points) on 4 vCPUs (Intel Xeon), summing to 54 s.", "r²SCAN single point with band energies, 3 runs (12 atoms, 72 k-points): from 6 s to 10 s (both of those: bands at 320 k-points) on 16 vCPUs, summing to 25 s.", "BoltzTraP2, band interpolation and Boltzmann transport (12 atoms, 5 bands, 472 irreducible k-points): 30 s on 4 vCPUs (AMD EPYC).", "Together these used 12 vCPU-minutes."]}}